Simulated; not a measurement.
{"formula": "MnGa", "space_group": "I4_1/amd", "property": "Bader charges", "method": {"name": "r²SCAN, with Bader's analysis of the density", "program": "our DFT code", "known_error": "In our tests on over 100 crystals, our DFT code's and VASP's mean charges of an element differed by 0.01 e in the median, and by about 0.3 e at most, in perchlorates, where our DFT code's match a calculation with all the electrons."}, "notes": ["A Bader charge is not an oxidation state: in a salt it's usually smaller, and in an alloy it also counts how the atoms share the space.", "Our own script averages the atoms' charges, and gives any maximum of the density on a bond between two like atoms of a non-metal or metalloid to those atoms.", "Electrons between the atoms, as in an electride, count as an atom's unless the density has a maximum there.", "The remaining notes are on the crystal's structure and ground state.", "r²SCAN can give a metal moments that are too large, or that the real one lacks, and can choose the wrong order.", "r²SCAN's large moments on Mn made several metals' volumes over 5% too large in our tests."], "caution": "The crystal's structure or ground state is in some doubt; see the notes after the results.", "values": {"mean_charges_e": {"Mn": 0.31, "Ga": -0.31}, "mean_basin_volumes_Å3": {"Mn": 12.7, "Ga": 15.5}}, "structure": {"origin_choice": 2, "cell": {"a": 3.65, "c": 8.458}, "sites": [["Mn", "4a", 0, 0.75, 0.125], ["Ga", "4b", 0, 0.25, 0.375]], "relaxed_in": "r²SCAN", "starting_structure": "a calculated one from the Alexandria database"}, "ground_state": {"method": "r²SCAN", "program": "our DFT code", "energy_above_hull_meV_per_atom": 27, "magnetic_order": "ferromagnetic"}, "notes_on_the_results": {"notes": ["The remaining notes are on the crystal's structure and ground state.", "The crystal lies 27 meV per atom above another structure of this formula, one from the Materials Project in space group P4/mmm."]}, "run_times": {"this_property": ["Our DFT code, r²SCAN single point with Bader charges (4 atoms, 3,888 k-points, spin-polarised): 46 s on 4 vCPUs (AMD EPYC)."]}}